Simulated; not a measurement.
{"formula": "SnO2", "space_group": "P4_2/mnm", "property": "point defect", "of": {"defect": "P on Sn's site"}, "method": {"name": "r²SCAN supercell at one k-point, searched from several starting structures in PBEsol, corrected for its size, and set against HSE06's band edges, with the energies of the states that are stable or nearly so from a larger supercell of 144 atoms", "program": "VASP 6.6.1, with our DFT code for the band edges and the permittivity, and pydefect 0.10.1 for the correction", "known_error": "Twenty donors' levels were 0.15 eV from measured ones on average, but the seven deeper than 0.1 eV were 0.4 off and the worst 1.4; formation energies were 0.5 eV off for Schottky and Frenkel pairs, nearly all in halides, and a like calculation of neutral oxygen vacancies was 0.8 eV off; those tests had no larger supercell."}, "notes": ["Charges from +1 to −1 were calculated, in a supercell of 72 atoms whose images lie 9.5 Å apart. There, at one mean-value k-point, away from Γ, VASP relaxed ten defect structures with PBEsol, and then, with r²SCAN, the best at each charge that the defect held. A relaxation stops, often at its first step in the second functional, once it is predicted to gain under 4 meV more in the first or 8 meV in the second, and that gain is counted. One that runs out of steps may have up to 50 meV left. The size correction (after Kumagai and Oba) uses a static permittivity of 9.6 to 11.9 by axis.", "O₂ is taken as no richer than at 1000 K and 1 bar, and all else is at 0 K.", "The remaining notes are on the crystal's structure and ground state.", "The gap of an oxide of Zn, Cd, In or tetravalent Sn in r²SCAN is often half the real one."], "caution": "Some of these results are doubtful; see the notes after them.", "values": {"host_band_gap_eV": 2.84, "stable_charges": [1, 0], "further_charges_may_be_stable": true, "transition_levels": [{"charges": "+1/0", "above_valence_band_eV": 2.81, "below_conduction_band_eV": 0.02, "kind": "shallow donor"}], "formation_energy_with_fermi_level_at_valence_band_top_eV": {"+1": 0.35, "0": 3.16}, "formation_energy_with_fermi_level_in_mid_gap_eV": 1.77, "growth_for_these_energies": {"favours_the_defect": "most", "chemical_potentials_from_elements_at_0_K_eV": {"P": -2.34, "Sn": -0.75}, "in_equilibrium_with": ["solid SnPO₄ (structure by analogy)"]}}, "structure": {"cell": {"a": 4.76, "c": 3.201}, "sites": [["Sn", "2a", 0, 0, 0], ["O", "4f", 0.3059, 0.3059, 0]], "relaxed_in": "r²SCAN", "starting_structure": "a measured one from the Crystallography Open Database"}, "ground_state": {"method": "r²SCAN", "program": "our DFT code", "energy_above_hull_meV_per_atom": 0, "magnetic_order": "none"}, "notes_on_the_results": {"notes": ["Aligned by the mean electrostatic potential, HSE06's valence-band top lies 0.90 eV below r²SCAN's, and its conduction-band bottom 0.15 eV above r²SCAN's, whose gap is 1.80 eV with the supercell's settings. These values leave out spin–orbit coupling, which hardly changes the ground state's gap. Unless it is said below, a deep level stays put while those edges move, so its depth changes by that edge's shift.", "With r²SCAN, VASP also relaxed the states that are stable or nearly so in a larger supercell, of 144 atoms whose images lie 13.5 Å apart, and corrected them likewise. That changed their energies by −0.05 eV at +1. The results include those changes, while the structures and any other state's energy are the first cell's. Counting from the valence-band top, the first cell alone gave (+1/0) shallow, about 0.025 eV from the conduction-band bottom by a hydrogen-like model.", "The level (+1/0) is shallow: no deeper state of its electron was found by a search that began in PBEsol, and a hydrogen-like model with a calculated band mass of 0.22 free-electron masses binds it by roughly 0.025 eV.", "At a charge of +1, it has 6 O at 1.77 to 1.81 Å, where Sn had 6 O at 2.06 Å.", "At a charge of −1 the extra electrons spread widely from each of the search's usual starting structures that settled in PBEsol, whose conduction band lies too low. So four distorted starting structures were relaxed again at a k-point where that band lies 1.65 eV higher. None gave a settled structure with those electrons localised in the gap. A DX centre isn't ruled out.", "Only the nearest neighbours are listed, so longer bonds may be left out. HSE06 often makes so wide a gap too narrow, by a few tenths of an eV or, in the widest, by over 2 eV, so levels may lie further from one edge or both than is given, and one just inside the true gap may be missed. The edges' error also passes into the formation energies of charged states, and of those with a shallow or localised carrier.", "The functionals r²SCAN and HSE06 agree that this defect can turn positive (a donor level), and that it is stable at a charge of +1 and 0. A level counts here however deep it is, and needn't dope the crystal. Further charges may be stable in each. The one level that can be compared is (+1/0): r²SCAN and HSE06 make it shallow by the same hydrogen-like model, and differ by under 1% of the gap. These results aren't independent: the hybrid starts from r²SCAN's structures and spins and tries no other charge, and r²SCAN takes HSE06's band edges. The defect wasn't calculated in DD-RSH-CAM.", "Across a series of dopants on Sn's site in this crystal, r²SCAN, HSE06 and DD-RSH-CAM only partly agree on the trend of the levels that all three give as values. Among 12 dopants, 15 pairs of those levels have the same charges and lie at least 5% of the gap apart in some functional, and all three put 10 of these pairs in the same order. That leaves out any level that one of them doesn't settle, on which they may agree less. On whether a dopant can turn positive, negative, both or neither anywhere in the gap, they agree for 8 of the 12 whose stable charges all three give."]}, "run_times": {"this_property": ["Our DFT code, r²SCAN single point (6 atoms, 175 k-points): 2 s on 4 vCPUs (AMD EPYC).", "Our DFT code, HSE06 single point (6 atoms, 175 k-points): 9 s on 16 vCPUs (AMD EPYC).", "Our DFT code, r²SCAN single point with band energies (6 atoms, 250 k-points, bands at 4 k-points): 5 s on 4 vCPUs (AMD EPYC).", "Our DFT code, r²SCAN DFPT Γ-point phonons, permittivity and Born charges with their ground state (6 atoms, 192 k-points, further k-points of its own for the field's response): 4 s on one H100 GPU.", "pydefect, finite-size charge corrections, 10 runs: 1 to 3 s each on 4 vCPUs (AMD EPYC), summing to 26 s.", "Its runs, timed or not, include those on the perfect crystal, and any on an element, but not those behind its hull of competing phases."]}}